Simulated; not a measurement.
{"formula": "InP", "space_group": "F-43m", "property": "a dopant's or impurity's charge states, levels and formation energy", "of": {"defect": "interstitial Ar"}, "series": ["Guests between the atoms in InP (F-43m)", "Ar between the atoms in different crystals"], "results": {"r²SCAN+rVV10": {"method": {"name": "r²SCAN+rVV10 supercell at one k-point, searched from several starting structures in PBEsol, corrected for its size, and set against HSE06's band edges, with the energies of the states that are stable or nearly so from a larger supercell of 128 atoms at four k-points", "program": "VASP 6.6.1 for the supercells and the alignment of the band edges, and our DFT code for the host's permittivities, gap in HSE06 and competing phases, with our own scripts for the search, the relaxations and the size correction", "known_error": "As it's run here, against 10 measured levels of interstitials (all in Si or Ge), this method was 0.08 eV off on average, or 7% of the gap (18% at worst), where guessing mid-gap is 27% off. Any that it didn't find in the gap (2) count as at its edge. That passed our mark. The tests of the method as it's run here weren't blind: the calculation, and our rules for which values count, were refined after results on those cases had been seen, though nothing was fitted to them. Formation energies were checked only for 8 interstitial 3d metals in Si, and were 0.43 eV (16%) from measured ones on average, and mostly too low.", "formation_energies": "They are VASP's, all lowered by 0.05 eV, which is our DFT code's difference from it on single points at a charge of 0, each with its own elements. That is because VASP's PAW files here are lighter."}, "values": {"host_band_gap_in_HSE06_eV": 1.42, "stable_charges": [0], "transition_levels": [], "formation_energy_with_fermi_level_at_valence_band_top_eV": {"0": 3.72}, "formation_energy_with_fermi_level_in_mid_gap_eV": 3.72, "growth_for_these_energies": {"favours_the_defect": "most", "chemical_potentials_from_elements_at_0_K_eV": {"Ar": 0.0}, "in_equilibrium_with": ["elemental Ar"]}}, "bader_charges": {"method": "Bader's partition of r²SCAN+rVV10's density in our DFT code, on VASP's structures and spins, in units of e. They are usually much smaller than formal charges.", "by_the_cell's_charge": {"0": {"guest": -0.14, "nearest_neighbours": [{"element": "In", "count": 4, "mean_charge": 0.99, "in_the_perfect_crystal": 0.97}, {"element": "P", "count": 6, "mean_charge": -0.97, "in_the_perfect_crystal": -0.97}]}}}, "second_code": {"method": "Our DFT code repeated the stable states in r²SCAN+rVV10 as single points on VASP's structures and spins, with its own PAW files and its own energies of the elements. It then searched each for a lower electronic state, with the spin free and the atoms held. The structures, the band edges, any change in a larger supercell and any hydrogen-like estimate are taken from the first calculation, so those aren't checked.", "formation_energy_from_the_elements_in_mid_gap": {"VASP_eV": 3.77, "dft_eV": 3.72, "difference_as_percent": -1.2}, "search_by_charge": {"0": "It found no state more than 0.05 eV lower."}}}, "HSE06": {"method": {"name": "HSE06 supercell at one k-point, with the atoms relaxed from where r²SCAN+rVV10 left them after a search in PBEsol, and corrected for its size, with r²SCAN+rVV10's changes of energy in a larger supercell of 128 atoms at four k-points", "program": "Our DFT code, after the semilocal runs in VASP 6.6.1, with our own scripts for the search, the relaxations and the size correction", "known_error": "As it's run here, against 9 measured levels of interstitials (all in Si or Ge), this method was 0.13 eV off on average, or 12% of the gap (28% at worst), where guessing mid-gap is 26% off. Any that it didn't find in the gap (2) count as at its edge. That missed our pass mark, since it lacked over a fifth of the levels. It gave no value for 1 more. The tests of the method as it's run here weren't blind: the calculation, and our rules for which values count, were refined after results on those cases had been seen, though nothing was fitted to them."}, "values": {"host_band_gap_eV": 1.42, "stable_charges": [0], "transition_levels": []}}, "DD-RSH-CAM": {"method": {"name": "DD-RSH-CAM supercell at one k-point, with the atoms relaxed from where r²SCAN+rVV10 left them after a search in PBEsol, and corrected for its size, with r²SCAN+rVV10's changes of energy in a larger supercell of 128 atoms at four k-points", "program": "Our DFT code, after the semilocal runs in VASP 6.6.1, with our own scripts for the search, the relaxations and the size correction", "known_error": "As it's run here, against 9 measured levels of interstitials (all in Si or Ge), this method was 0.23 eV off on average, or 20% of the gap (54% at worst), and mostly too high, where guessing mid-gap is 26% off. Any that it didn't find in the gap (2) count as at its edge. That missed our pass mark, since it lacked over a fifth of the levels. It gave no value for 1 more. The tests of the method as it's run here weren't blind: the calculation, and our rules for which values count, were refined after results on those cases had been seen, though nothing was fitted to them."}, "values": {"host_band_gap_eV": 1.45, "stable_charges": [0], "transition_levels": []}}}, "agreement": "The functionals r²SCAN+rVV10, HSE06 and DD-RSH-CAM agree that this defect stays neutral, with no donor or acceptor level. These results aren't independent: the hybrids start from r²SCAN+rVV10's structures and spins, or from each other's, and try no other charge, and r²SCAN+rVV10 takes HSE06's band edges.", "formation_energy_from_the_elements_in_mid_gap": {"about": "The guest comes from its element at 0 K, and any atom that it replaces returns to its own, so no compound limits their chemical potentials. The Fermi level is in the middle of HSE06's gap, and each method has its own lowest charge there. The elements have r²SCAN's structures and magnetic orders in each method, but for weak moments and moves worth under 0.05 eV, and any change that r²SCAN found in a larger supercell is added in each. Unless it's noted otherwise, the r²SCAN and rev-vdW-DF2 values are VASP's, shifted by our DFT code's difference from it on single points in r²SCAN. The HSE06 value comes from the same code and supercells as its levels, with no dispersion forces. The rev-vdW-DF2 value comes from single points in VASP on r²SCAN's structures and spins, at each charge within 0.5 eV of the lowest in r²SCAN. HSE06's and rev-vdW-DF2's formation energies haven't been checked against measurements.", "r²SCAN+rVV10": {"program": "VASP, shifted towards our DFT code", "charge": 0, "energy_eV": 3.72}, "HSE06": {"program": "our DFT code", "charge": 0, "energy_eV": 4.13, "by_charge_with_fermi_level_at_valence_band_top_eV": {"0": 4.13}}, "rev-vdW-DF2": {"program": "VASP, shifted towards our DFT code", "charge": 0, "energy_eV": 3.65}, "agreement": {"on_the_sign": "they agree", "spread_eV": 0.48, "spread_as_percent_of_the_mean_size": 13}}, "explaining_quantities": {"about": "These are for the first supercell, and the charges that came out stable, except those whose energy is only an estimate. Each functional relaxes from the last one's structure, and stops once it's predicted to gain under 8 meV more (16 in r²SCAN, after its first step), so distances may be a few hundredths of an Å off its own minimum, or still the last one's. One k-point can split bonds that should be equal, by as much as 6% for a soft centre in a narrow gap, and so a splitting of that size doesn't show a real distortion. A guest's move off its site may be false too. Orbitals are Kohn–Sham ones at the supercell's one k-point, which misses the band edges, and count from that functional's own valence-band top with no correction for the cell's charge, so they aren't transition levels. The nearest atoms needn't all be bonded.", "host_band_edges_on_r²SCAN+rVV10's_structure_with_the_mean_potentials_aligned": {"r²SCAN+rVV10": {"valence_band_top_eV": 0.0, "conduction_band_bottom_eV": 1.06}, "HSE06": {"valence_band_top_eV": -0.24, "conduction_band_bottom_eV": 1.18}}, "host_static_permittivity_in_r²SCAN_principal_values": [12.5, 12.5, 12.5], "r²SCAN+rVV10": {"moments_and_shares": "within VASP's atomic spheres", "by_charge": {"0": {"nearest_atoms_Å": {"In": [2.73, 2.73, 2.73, 2.73], "P": [3.0, 3.01, 3.01, 3.01, 3.01, 3.02]}, "largest_move_of_a_host_atom_Å": 0.19, "the_cell's_moment_μB": 0, "highest_filled_orbital": {"eV": -0.05, "percent_on_the_guest": 0}, "lowest_empty_orbital": {"eV": 2.14, "percent_on_the_guest": 0}}}}, "HSE06": {"moments_and_shares": "Hirshfeld's and Voronoi's, in our DFT code", "by_charge": {"0": {"nearest_atoms_Å": {"In": [2.73, 2.74, 2.74, 2.74], "P": [2.99, 2.99, 2.99, 3.0, 3.0, 3.0]}, "largest_move_of_a_host_atom_Å": 0.19, "the_cell's_moment_μB": 0, "highest_filled_orbital": {"eV": -0.12, "percent_on_the_guest": 0}, "lowest_empty_orbital": {"eV": 2.58, "percent_on_the_guest": 0}}}}, "DD-RSH-CAM": {"moments_and_shares": "Hirshfeld's and Voronoi's, in our DFT code", "by_charge": {"0": {"nearest_atoms_Å": {"In": [2.73, 2.73, 2.74, 2.74], "P": [2.99, 2.99, 2.99, 2.99, 2.99, 3.0]}, "largest_move_of_a_host_atom_Å": 0.19, "the_cell's_moment_μB": 0, "highest_filled_orbital": {"eV": -0.11, "percent_on_the_guest": 0}, "lowest_empty_orbital": {"eV": 2.66, "percent_on_the_guest": 0}}}}}, "structure": {"host": {"relaxed_in": "r²SCAN+rVV10", "relaxed_by": "our DFT code", "cell": {"a": 5.886}, "sites": [["In", "4a", 0, 0, 0], ["P", "4c", 0.25, 0.25, 0.25]], "starting_structure": "a measured one from the Crystallography Open Database"}, "defect_in_r²SCAN+rVV10": {"supercell_vectors_Å": [[-8.829, 0.0, 8.829], [0.0, 8.829, 8.829], [-8.829, 8.829, 0.0]], "the_16_nearest_atoms_from_the_guest_by_charge_Å": {"0": [["In", 1.58, 1.57, 1.58], ["In", -1.57, 1.57, -1.58], ["In", 1.57, -1.58, -1.58], ["In", -1.58, -1.58, 1.58], ["P", 0.0, 3.0, 0.0], ["P", -3.01, -0.01, 0.0], ["P", 3.01, -0.02, 0.0], ["P", 0.0, -0.01, 3.01], ["P", 0.0, -0.02, -3.01], ["P", 0.0, -3.02, 0.0], ["In", -1.47, 4.42, 1.47], ["In", 1.48, 4.42, -1.48], ["In", 4.43, 1.46, -1.48], ["In", 1.47, -1.49, 4.42], ["In", -4.43, 1.46, 1.47], ["In", 4.42, -1.49, 1.47]]}}}, "notes": {"on all the methods": ["Charges from +2 to −2 were calculated, in a supercell of 54 atoms whose images lie 12.5 Å apart. There, at one mean-value k-point, away from Γ, VASP relaxed 23 defect structures with PBEsol, and then, with r²SCAN+rVV10, the best at each charge that the defect held. A relaxation stops, often at its first step in the second functional, once it is predicted to gain under 4 meV more in the first or 8 meV in the second (16 after its first step), and that gain is counted. One that runs out of steps may have up to 50 meV left. The size correction (after Kumagai and Oba) uses a static permittivity of 12.5. Of the structures in PBEsol, 12 began from random places, at a charge of 0. Where PBEsol left other forms near the best there, the lowest few were relaxed in r²SCAN+rVV10 too. That stage found no clearly lower state that is counted.", "Only its likeliest places and some random ones were calculated, so a lower one may have been missed.", "A guest that takes a host atom's site, and leaves that atom between the others, can count as this defect too, but the search often misses such forms. The values aren't compared with those of the two as separate defects, which may cost less.", "Only the nearest neighbours are listed, so longer bonds may be left out.", "Every value leaves out spin–orbit coupling, which in r²SCAN+rVV10 narrows the host's gap by 0.03 eV (3%).", "The host was relaxed with its symmetry kept. On a coarser k-mesh that both codes took, VASP's gap with the supercell's PAW files differs from our DFT code's in HSE06 by −0.004 eV (−0.2%), and in DD-RSH-CAM by −0.016 eV (−1.1%).", "DD-RSH-CAM's share of exact exchange comes from the electronic permittivity in r²SCAN, and wasn't made self-consistent. Fitted to the screening in the random-phase approximation on r²SCAN's bands, its inverse range is 1.20 Å⁻¹.", "The search can still miss a lower structure. In 91 settled defects of a random sample, twelve further random starting structures at each charge that they held lowered the least energy at some Fermi level by over 0.1 eV in 11, in r²SCAN's first supercell. The median of those falls was 0.4 eV (17% of the gap), and the largest 1.9 eV. Counting unstable charges too, 27 of 424 states fell by over 0.1 eV. This record's values include no such further random structures.", "To scale any error here, 0.1 eV is 7.1% of this crystal's gap in HSE06. The tests and other runs of ours that the methods' notes cite mostly used earlier builds of the programs."], "on r²SCAN+rVV10": ["Aligned by the mean electrostatic potential, HSE06's valence-band top lies 0.24 eV below r²SCAN+rVV10's, and its conduction-band bottom 0.12 eV above r²SCAN+rVV10's, whose gap is 1.06 eV with the supercell's settings. Unless it is said below, a deep level stays put while those edges move, so its depth changes by that edge's shift.", "With r²SCAN+rVV10, VASP also relaxed the states that are stable or nearly so in a larger supercell, of 128 atoms whose images lie 16.6 Å apart, and corrected them likewise. That changed their energies by −0.08 eV at 0. In that cell they and the perfect crystal were last relaxed with four k-points in place of one, which by itself changed their energies by up to 0.01 eV. The results include those changes, while the structures are the first cell's. Any other charge takes the change of the nearest one that was repeated. Counting from the valence-band top, the first cell alone gave no level in the gap.", "The defect is neutral at every Fermi level, with no level in the gap.", "At a charge of 0, it has 4 In at 2.73 Å and 6 P at 3.01 Å.", "The chemical potentials rest on energies at 0 K in r²SCAN+rVV10, by our DFT code, of the elements, the host and any competing phases, each relaxed within its symmetry and searched for lower magnetic states in small cells. Those phases were picked from lists of known and predicted crystals by earlier calculations and learned potentials' estimates, so one may have been missed. Unmeasured cells that seem to be only the host with a little of the guest weren't counted."], "on HSE06": ["Our DFT code then relaxed the perfect cell and one of the defect's structures in HSE06, on the same lattice but without dispersion forces. The perfect cell's atoms hardly moved. The valence-band top is the perfect cell's highest level, moved by HSE06's step from its k-point to the true top, and the gap of 1.4 eV is HSE06's by our DFT code.", "At each structure's end our DFT code searched for a lower electronic state, with the net spin free. The atoms were held in that search, so it can miss a state that is lower only once they have moved. For the states that count it found none more than 0.03 eV lower.", "With r²SCAN+rVV10, VASP also relaxed the states that are stable or nearly so in a larger supercell, of 128 atoms whose images lie 16.6 Å apart, and corrected them likewise. That changed their energies by −0.08 eV at 0. In that cell they and the perfect crystal were last relaxed with four k-points in place of one, which by itself changed their energies by up to 0.01 eV. HSE06 wasn't run in that cell, and its energies at those charges are given the same changes. Any other charge takes the change of the nearest one that was repeated.", "The defect is neutral at every Fermi level, with no level found in the gap. No positive state was found to be stable in the gap. No negative state was found to be stable in the gap.", "Counting from the valence-band top, the study from r²SCAN+rVV10's energies, in the same gap, has no level in the gap.", "At a charge of 0, it has 4 In at 2.74 Å and 6 P at 2.99 Å.", "The defect's own relaxation in HSE06 gained 0.01 eV at 0."], "on DD-RSH-CAM": ["Our DFT code then relaxed the perfect cell and one of the defect's structures in DD-RSH-CAM, on the same lattice but without dispersion forces. The perfect cell's atoms hardly moved. The valence-band top is the perfect cell's highest level, moved by DD-RSH-CAM's step from its k-point to the true top, and the gap of 1.5 eV is DD-RSH-CAM's by our DFT code. DD-RSH-CAM's share of exact exchange falls from 100% at short range to 10% at long range, which is the inverse of the crystal's electronic permittivity, and is half way between at 0.4 Å.", "At each structure's end our DFT code searched for a lower electronic state, with the net spin free. The atoms were held in that search, so it can miss a state that is lower only once they have moved. For the states that count it found none more than 0.03 eV lower.", "With r²SCAN+rVV10, VASP also relaxed the states that are stable or nearly so in a larger supercell, of 128 atoms whose images lie 16.6 Å apart, and corrected them likewise. That changed their energies by −0.08 eV at 0. In that cell they and the perfect crystal were last relaxed with four k-points in place of one, which by itself changed their energies by up to 0.01 eV. DD-RSH-CAM wasn't run in that cell, and its energies at those charges are given the same changes. Any other charge takes the change of the nearest one that was repeated.", "The defect is neutral at every Fermi level, with no level found in the gap. No positive state was found to be stable in the gap. No negative state was found to be stable in the gap.", "Counting from the valence-band top, the study from r²SCAN+rVV10's energies, in HSE06's gap of 1.4 eV, has no level in the gap.", "At a charge of 0, it has 4 In at 2.74 Å and 6 P at 2.99 Å.", "The defect's own relaxation in DD-RSH-CAM gained 0.01 eV at 0."]}, "run_times": ["HSE06 single point, with a search for lower states, in our DFT code (54 atoms): 14 s on one H200.", "HSE06 relaxation, with a search for lower states, in our DFT code, 2 runs (54 to 55 atoms): 11 to 12 s each on one H200.", "HSE06 band edges of the host in our DFT code (2 atoms): 4 s on 16 vCPUs (AMD EPYC).", "DD-RSH-CAM single point, with a search for lower states, in our DFT code (54 atoms): 26 s on one H200.", "DD-RSH-CAM relaxation, with a search for lower states, in our DFT code, 2 runs (54 to 55 atoms): 10 to 18 s each on one H200.", "DD-RSH-CAM band edges of the host in our DFT code (2 atoms): 5 s on 16 vCPUs (AMD EPYC).", "HSE06 single point of a reference in our DFT code (1 atoms): 5 s on 8 vCPUs (AMD EPYC).", "r²SCAN+rVV10 single point, with a search for lower states, in our DFT code, 2 runs (54 to 55 atoms): 41 to 44 s each on 8 vCPUs (AMD EPYC).", "r²SCAN+rVV10 single point of a reference in our DFT code (1 atoms): 6 s on 8 vCPUs (Intel Xeon)."]}